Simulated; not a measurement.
{"formula": "Pd3ZnB", "space_group": "Cc", "property": "plasma frequency and Fermi velocity", "method": {"name": "r²SCAN", "program": "The DFT code and BoltzTraP2 26.3.1", "known_error": "In our tests on 28 metals, its plasma frequencies missed the measured ones by 13% in the median and were mostly too high, most of all in the magnets Fe and FeSn, at 1.7 and 2.6 times the measured."}, "notes": ["BoltzTraP2 interpolated the bands from 1152 irreducible k-points. The sums over the Fermi surface are at 300 K, without spin–orbit coupling. The plasma frequency is Drude's, unscreened. All electrons are taken to have one mean free path λ, which isn't calculated. Correlations that make electrons heavier are left out."], "values": {"plasma_frequency_eV": 4.21, "rms_fermi_velocity_1e5_m_per_s": 6.89, "resistivity_times_mean_free_path_1e-16_ohm_m2": 20.4, "lowest_plasma_frequency_eV": 3.67, "highest_plasma_frequency_eV": 4.99, "resistivity_times_mean_free_path_along_best_axis_1e-16_ohm_m2": 15.4, "resistivity_times_mean_free_path_along_worst_axis_1e-16_ohm_m2": 25.5}, "structure": {"cell": {"a": 9.488, "b": 5.684, "c": 5.55, "beta": 115.63}, "sites": [["Pd", "4a", 0, 0.0648, 0], ["Pd", "4a", 0.0294, 0.4242, 0.6676], ["Pd", "4a", 0.2794, 0.1937, 0.6303], ["Zn", "4a", 0.2619, 0.2856, 0.1009], ["B", "4a", 0.0448, 0.251, 0.3462]], "relaxed_in": "r²SCAN", "starting_structure": "a calculated one from the Open Quantum Materials Database"}, "ground_state": {"method": "r²SCAN", "program": "dft", "energy_above_hull_meV_per_atom": 51, "magnetic_order": "none"}, "notes_on_the_results": {"notes": ["The plasma frequency is 4.99 eV at 18° from the normal to the ab plane, 3.84 at 18° from a and 3.67 along b, with a root mean square of 4.21. On their own k-mesh, these sums have 0.19 states per eV and atom at the Fermi level.", "The resistivity times λ is 15.4 × 10⁻¹⁶ Ω m² at 16° from the normal to the ab plane, 23.2 at 16° from a and 25.5 along b, with a harmonic mean of 20.4."]}, "run_times": {"this_property": ["r²SCAN single point with band energies, 5 runs (10 atoms, 7×7×7 k-mesh): from 13 s (bands at 165 k-points) to 36 s (bands at 1,152 k-points) on 16 vCPUs (AMD EPYC), summing to 2.1 min.", "BoltzTraP2, band interpolation and Boltzmann transport, 3 runs (10 atoms, 5 bands): from 9 s (165 irreducible k-points) to 11 s (1,152 irreducible k-points) on 4 vCPUs (AMD EPYC), summing to 30 s.", "Together these used 36 vCPU-minutes."]}}